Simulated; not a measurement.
{"reaction": "[Sn(C₆H₅O₇)(OH)₂(H₂O)]⁻ + 2 H⁺ + 2 e⁻ ⇌ [Sn(C₆H₅O₇)(H₂O)]⁻ + 2 H₂O", "what": "Reduction of Sn(IV) with 1 × citrate, at a net charge of −1, to Sn(II), with a proton for each electron", "ligand": {"name": "citrate", "as_a_neutral_molecule": "C₆H₈O₇", "SMILES_without_its_movable_protons,_and_with_its_donors_numbered": "[O-:1]C(CC([O-:4])=[O:5])(CC([O-:6])=[O:7])C([O-:2])=[O:3]"}, "about": "An equilibrium in water at 25 °C and infinite dilution, of the sort that decides what wet etches, cleans and polishes dissolve and keep in solution. A complex here has one central atom, and is given in its lowest form found, with whatever number of bound waters that has. Ions and ligands are crossed to fill series, so many of these species would really precipitate, polymerise or react further, or form too slowly to be seen, and none of that is considered.", "series": ["Reduction of M(IV) with 1 × citrate, at a net charge of −1, to M(II), with a proton for each electron", "Reduction of Sn(IV) with 1 × L, at a net charge of −1, to Sn(II), with a proton for each electron", "Reduction of Sn(IV) with n × citrate, at a net charge of −1, to Sn(II), with a proton for each electron", "Reduction of Sn(IV) with 1 × citrate, at a net charge of q, to Sn(II), with a proton for each electron"], "method": {"solvent": "There are two models of the water, both inside a continuum. The fuller one gives each solute 12 explicit outer waters, beyond any that are bound to its centre. The other has no outer waters. The continuum has no hydrogen bonds, and hydrates small or highly charged ions too weakly, so without outer waters a reaction that neutralises charge is often too favourable by many powers of ten.", "structures": "The learned potential OrbMol-v2, with a cheap continuum and corrections from DFT, searched the number of bound waters, the donors, the protons' places, the shape and the conformation. The lowest forms were then relaxed in B3LYP-D4 by PySCF, in C-PCM water with SMD's radii, with def2-SVP on H to F, def2-TZVP on heavier atoms (less the main groups' f functions), and diffuse functions on N, chalcogens and halogens. They were ranked by their free energy in ωB97M-V, the main method, less 8 kJ/mol for each bound water, which is our estimate of its gain from outer waters. The lowest was given outer waters, as were any close second and any likely form with one or two more bound waters, which may last only among outer ones. The lowest of those was then taken, by that method and the potential's vibrations, or by DFT's own where those were in doubt. It's used in every method. The model with no outer waters uses the form from which that cluster was begun, which needn't be its own lowest. Except under its clusters, a species is described below as it is with no outer waters.", "outer_waters": "The learned potential searched about 250 arrangements of the outer waters on that form, and B3LYP-D4 relaxed the whole of the likeliest cluster in which the solute keeps its protons and ligands. Its vibrations are from one-sided differences of DFT's forces, less the potential's estimate of their anharmonic error. A solute X has the chemical potential of X(H₂O)₁₂, less that of (H₂O)₁₂ at a twelfth of the liquid's concentration. One minimum so stands for the liquid's many arrangements. Bound waters may come off as it relaxes, which leaves more than 12 outer ones, and those further ones are subtracted at water's own chemical potential. The solute's conformation isn't searched again among the waters, so it may keep an inner hydrogen bond that they would really open. A free ligand, or an ion with only water's ligands, usually has the mean of two or three independent searches. Any CCSD(T) value with outer waters is ωB97M-V's, plus what CCSD(T) changes in the reaction without them, in which each proton is for this counted as H₃O⁺ less H₂O. There is none if a species has another form among the waters.", "free_energies": "All methods share the terms for nuclear motion: a rigid rotor with B3LYP-D4's unscaled harmonic vibrations, from differences of its forces, with Grimme's free-rotor entropy for modes under about 100 cm⁻¹. Small imaginary wavenumbers, which waters' nearly free turns often give, count as real. The terms include the spin's multiplicity and the symmetry number, which for a complex and its clusters is that of its donors on the nearest ideal polyhedron, halved if it's chiral and its ligand isn't. A linear complex has the whole molecule's, if that is larger. Other forms, conformers and orbital degeneracy aren't counted. Solutes are at 1 mol/L, and water is the pure liquid.", "energies": "Final energies are single points by PySCF, in the def2-TZVPD basis with density fitting, in SMD's continuum of water at 25 °C, with SMD18's radii for Br and I and at least 2 Å for each metal. Elements past Kr have def2's scalar-relativistic core potentials, and there is no other relativity, no spin–orbit coupling and no counterpoise correction. The second continuum is C-PCM, with 1.2 times the van der Waals radii (1.32 Å for H, and at least 2.4 Å for metals) and no surface tensions. The values in a vacuum are on the same structures. There most ions with two or more negative charges don't bind their last electrons, which only the basis holds in.", "water": "With outer waters, a water molecule's chemical potential is the step from (H₂O)₁₂ to (H₂O)₁₃, by the means of about 16 searches of each. Without them, it's that of one molecule in the continuum, at 55.34 mol/L.", "electrons": "The electron is at the standard hydrogen electrode, with H₂ gas at 1 bar calculated in the same method.", "properties": "Charges, spins and Wiberg's bond orders are of ωB97M-V's orbitals in SMD, in intrinsic atomic orbitals that are built on the free atoms' Hartree–Fock orbitals. The frontier levels are that calculation's too, where the lowest empty one is often a diffuse state, and the dipole is about the centre of mass.", "tests": "Of 464 species that were searched again with twice the starts, 13 came out over 14 kJ/mol lower with outer waters, which is 2.5 powers of ten in a constant, and 13 as much higher. The largest fall was 25 kJ/mol. Of 925 searches of outer waters on ions that had several, 1 ended over 25 kJ/mol above their middle one, or the lower of two. Such a stray is left out, but wouldn't be noticed in a complex with a ligand, which nearly always has only one. In 189 reactions with no outer waters, ωB97M-V/def2-QZVPPD was 2.9 kJ/mol from the main method on average (4.2% of their free energies' mean size). In 189 reactions with no outer waters, ωB97M-V by Psi4 was 0.9 kJ/mol from the main method on average (1.3% of their free energies' mean size).", "runs": "The runs below include those on rival forms, whose warnings needn't apply to the forms that are used."}, "results": [{"model": "with 12 outer waters", "equation": "[Sn(C₆H₅O₇)(OH)₂(H₂O)]⁻ + 2 H⁺ + 2 e⁻ ⇌ [Sn(C₆H₅O₇)(H₂O)]⁻ + 2 H₂O", "known_error": "Against 76 potentials that were measured, or follow from measured constants, ωB97M-V's values with 12 outer waters were 0.20 V off on average (34% of their mean size), with a mean error of +0.12. The other methods' average misses were: PBE0-D3(BJ) 0.19, r²SCAN-D4 0.31, CCSD(T) 0.08 (on 12). Between like-charged cases that differ only in the ion or the ligand, the 104 changes were off by 35% of their measured mean size, and 96% of the 83 of 0.2 V or more had the right sign. Within one oxidation state, the 46 changes were off by 14% of their measured mean size, and 100% of the 35 of 0.2 V or more had the right sign. The check of ωB97M-V, whose marks were 0.3 V, 50% and 85%, was passed. For the 6 with this case's charges, the mean error was +0.17, with a standard deviation of 0.39. For the 4 with this ion, the mean error was −0.08. Too few have this ligand to give an error for those.", "scatter": "Independent searches of one solute's outer waters scatter by about 6 kJ/mol, which here is a standard deviation of about 0.04 in the value.", "standard potential against the hydrogen electrode, in V": {"ωB97M-V": 0.05, "PBE0-D3(BJ)": 0.12, "r²SCAN-D4": -0.03}, "agreement": "The 3 methods differ in sign, and span 0.15. They share the structures and the model of the water, whose errors aren't in that spread."}, {"model": "with no outer waters", "equation": "[Sn(C₆H₅O₇)(OH)₂(H₂O)]⁻ + 2 H⁺ + 2 e⁻ ⇌ [Sn(C₆H₅O₇)(H₂O)]⁻ + 2 H₂O", "known_error": "Against 76 potentials that were measured, or follow from measured constants, ωB97M-V's values with no outer waters were 0.47 V off on average (83% of their mean size), with a mean error of +0.43. The other methods' average misses were: PBE0-D3(BJ) 0.36, r²SCAN-D4 0.27, LC-ωPBE-D3(BJ) 0.44, CCSD(T) 0.29 (on 12). Between like-charged cases that differ only in the ion or the ligand, the 104 changes were off by 29% of their measured mean size, and 99% of the 83 of 0.2 V or more had the right sign. Within one oxidation state, the 46 changes were off by 18% of their measured mean size, and 100% of the 35 of 0.2 V or more had the right sign. The check of ωB97M-V, whose marks were 0.3 V, 50% and 85%, was missed. For the 6 with this case's charges, the mean error was +0.29, with a standard deviation of 0.45. For the 4 with this ion, the mean error was +0.70. Too few have this ligand to give an error for those.", "standard potential against the hydrogen electrode, in V": {"ωB97M-V": 0.26, "PBE0-D3(BJ)": 0.32, "r²SCAN-D4": 0.17, "LC-ωPBE-D3(BJ)": 0.17}, "agreement": "The 4 methods agree in sign, and span 0.15, or 58% of ωB97M-V's value. They share the structures and the model of the water, whose errors aren't in that spread.", "in_another_continuum": {"ωB97M-V in C-PCM": 0.26}}], "change_per_unit_of_pH_V": -0.059, "free_energy's_parts_kJ_per_mol, with H₂ as the reductant": {"ωB97M-V energy in a vacuum": -28.0, "ωB97M-V SMD solvation": -12.1, "B3LYP-D4 nuclear motion, with spin and symmetry": -10.6, "total with no outer waters": -50.8, "ωB97M-V change to the model with outer waters": 41.9, "total with 12 outer waters": -8.8}, "species": [{"species": "[Sn(C₆H₅O₇)(OH)₂(H₂O)]⁻", "spin": "singlet", "coordination_number": 6, "shape": "octahedral", "opposite_each_other": ["H₂O and carboxyl O (like atom 4) of C₆H₅O₇", "OH and alcohol O of C₆H₅O₇", "OH and carboxyl O (like atom 2) of C₆H₅O₇"], "bonds_to_the_centre": [{"donor": "alcohol O of C₆H₅O₇", "B3LYP-D4_lengths_Å": [2.053], "ωB97M-V_bond_orders": [0.49]}, {"donor": "carboxyl O (like atom 4) of C₆H₅O₇", "B3LYP-D4_lengths_Å": [2.117], "ωB97M-V_bond_orders": [0.41]}, {"donor": "carboxyl O (like atom 2) of C₆H₅O₇", "B3LYP-D4_lengths_Å": [2.146], "ωB97M-V_bond_orders": [0.39]}, {"donor": "OH", "B3LYP-D4_lengths_Å": [2.006, 2.009], "ωB97M-V_bond_orders": [0.64, 0.63]}, {"donor": "H₂O", "B3LYP-D4_lengths_Å": [2.263], "ωB97M-V_bond_orders": [0.28]}], "ωB97M-V_charges_e": {"Sn": 1.96, "C₆H₅O₇": -2.04, "OH, on average": -0.55, "H₂O": 0.19}, "the_ligands'_movable_protons_are_on": {"carboxyl O (like atom 4)": 1}, "most_positive_proton": {"on": "O", "ωB97M-V_charge_e": 0.445, "B3LYP-D4_bond_length_Å": 0.974}, "ωB97M-V_levels_eV": {"highest filled": -9.867, "lowest empty": 0.384}, "ωB97M-V_dipole_D": 12.67, "ωB97M-V_SMD_solvation_energy_kJ_per_mol": -333.8, "B3LYP-D4_zero_point_energy_kJ_per_mol": 444.2, "symmetry_number": 0.5, "searched": {"relaxations by the learned potential": 308, "constitutions ranked by DFT": 32, "forms that DFT began to relax": 9}, "other_forms": [{"form": "[Sn(C₆H₆O₇)(OH)₃(H₂O)]⁻", "spin": "singlet", "shape": "octahedral", "donors": {"alcohol O of C₆H₆O₇": 1, "carboxyl O (like atom 2) of C₆H₆O₇": 1, "OH": 3, "H₂O": 1}, "the_ligands'_movable_protons_are_on": {"carboxyl O (like atom 4)": 2}, "free_energy_above_it_with_no_outer_waters_kJ_per_mol": {"ωB97M-V": 31.6, "PBE0-D3(BJ)": 30.1, "r²SCAN-D4": 26.7, "LC-ωPBE-D3(BJ)": 34.0}}], "B3LYP-D4_harmonic_wavenumbers_cm⁻¹": "54 58 62 75 80 110 115 125 146 150 156 173 178 185 206 215 222 249 273 304 319 326 344 412 434 500 519 539 552 565 574 597 627 681 689 725 748 826 853 856 901 904 908 939 952 984 1068 1097 1166 1203 1267 1296 1317 1342 1356 1366 1391 1400 1484 1592 1644 1686 1749 2951 3058 3062 3126 3163 3714 3778 3784 3789", "B3LYP-D4_atoms_Å": "Sn 0.000 0.000 0.000; O 1.474 -1.303 -0.588; C 2.541 -0.581 -1.189; C 2.187 -0.224 -2.646; C 0.921 0.590 -2.912; O 0.006 0.715 -1.992; O 0.772 1.093 -4.029; C 3.797 -1.469 -1.171; C 4.180 -2.001 0.198; O 5.337 -2.192 0.539; O 3.177 -2.298 1.015; C 2.791 0.738 -0.393; O 1.774 1.175 0.280; O 3.876 1.314 -0.445; H 2.054 -1.172 -3.195; H 3.026 0.303 -3.122; H 4.657 -0.944 -1.600; H 3.594 -2.351 -1.802; O -1.025 1.544 0.766; O -1.435 -1.386 -0.231; O 0.417 -0.780 2.083; H -2.295 -1.064 0.084; H -0.085 -0.336 2.790; H -1.968 1.326 0.843; H 2.314 -2.035 0.557; H 1.353 -0.733 2.348", "its_clusters_with_outer_waters": [{"hydrogen_bonds_given_to_the_outer_waters": 3, "hydrogen_bonds_taken_from_them": 8, "ωB97M-V_charge_on_them_e": -0.24, "B3LYP-D4_bonds_to_the_centre_Å": {"alcohol O of C₆H₅O₇": [2.074], "carboxyl O (like atom 4) of C₆H₅O₇": [2.118], "carboxyl O (like atom 2) of C₆H₅O₇": [2.15], "OH": [2.015, 2.028], "H₂O": [2.126]}, "ωB97M-V_chemical_potential_less_that_with_no_outer_waters_kJ_per_mol": -26.5}], "the_first_cluster's_B3LYP-D4_atoms_Å": "Sn 0.000 0.000 0.000; O 1.180 -1.398 -0.977; C 2.222 -0.749 -1.700; C 1.690 -0.222 -3.047; C 0.432 0.635 -3.021; O -0.167 0.904 -1.908; O -0.010 1.065 -4.098; C 3.342 -1.772 -1.961; C 3.856 -2.482 -0.726; O 5.020 -2.843 -0.605; O 2.971 -2.742 0.220; C 2.768 0.443 -0.859; O 1.951 0.902 0.038; O 3.885 0.908 -1.065; H 1.460 -1.087 -3.688; H 2.472 0.353 -3.566; H 4.186 -1.307 -2.482; H 2.934 -2.558 -2.619; O -0.846 1.695 0.724; O -1.655 -1.137 -0.163; O 0.361 -0.766 1.950; H -2.460 -0.703 0.213; H 0.495 -1.770 2.023; H -1.310 1.510 1.557; H 2.087 -2.332 -0.056; H 1.015 -0.284 2.557; O -0.170 -3.258 -2.532; H 0.360 -2.611 -2.012; H -0.952 -2.733 -2.800; O 0.566 -3.358 2.077; H 1.455 -3.645 1.818; H -0.028 -3.622 1.323; O -1.218 -3.790 0.087; H -0.824 -3.896 -0.804; H -1.478 -2.833 0.076; O -3.040 2.232 -0.914; H -2.195 2.111 -0.421; H -2.884 1.877 -1.820; O 1.983 0.513 3.536; H 1.525 0.754 4.356; H 2.203 1.376 3.090; O -2.715 1.176 -3.497; H -1.783 1.281 -3.806; H -3.273 1.512 -4.214; O -2.471 -1.579 -2.731; H -2.594 -0.687 -3.114; H -2.199 -1.397 -1.797; O 0.339 4.084 1.271; H -0.110 3.231 1.040; H -0.240 4.502 1.926; O -4.019 0.101 0.551; H -3.799 0.916 0.036; H -4.102 0.400 1.469; O 2.615 2.686 2.038; H 2.535 2.098 1.254; H 1.849 3.295 1.918; O 5.743 -4.235 1.720; H 4.943 -4.311 2.262; H 5.450 -3.746 0.919; O -3.471 4.951 -1.110; H -4.293 5.132 -0.629; H -3.343 3.975 -1.027"}, {"species": "[Sn(C₆H₅O₇)(H₂O)]⁻", "spin": "singlet", "coordination_number": 4, "shape": "distorted seesaw", "opposite_each_other": ["H₂O and carboxyl O (like atom 4) of C₆H₅O₇"], "bonds_to_the_centre": [{"donor": "alcohol O of C₆H₅O₇", "B3LYP-D4_lengths_Å": [2.13], "ωB97M-V_bond_orders": [0.5]}, {"donor": "carboxyl O (like atom 2) of C₆H₅O₇", "B3LYP-D4_lengths_Å": [2.211], "ωB97M-V_bond_orders": [0.41]}, {"donor": "carboxyl O (like atom 4) of C₆H₅O₇", "B3LYP-D4_lengths_Å": [2.273], "ωB97M-V_bond_orders": [0.37]}, {"donor": "H₂O", "B3LYP-D4_lengths_Å": [2.766], "ωB97M-V_bond_orders": [0.14]}], "ωB97M-V_charges_e": {"Sn": 1.12, "C₆H₅O₇": -2.19, "H₂O": 0.07}, "the_ligands'_movable_protons_are_on": {"carboxyl O (like atom 4)": 1}, "most_positive_proton": {"on": "O", "ωB97M-V_charge_e": 0.417, "B3LYP-D4_bond_length_Å": 0.97}, "ωB97M-V_levels_eV": {"highest filled": -9.392, "lowest empty": 0.714}, "ωB97M-V_dipole_D": 14.09, "ωB97M-V_SMD_solvation_energy_kJ_per_mol": -284.3, "B3LYP-D4_zero_point_energy_kJ_per_mol": 368.7, "symmetry_number": 0.5, "searched": {"relaxations by the learned potential": 616, "constitutions ranked by DFT": 51, "forms that DFT began to relax": 15}, "other_forms": [{"form": "[Sn(C₆H₅O₇)]⁻", "spin": "singlet", "shape": "trigonal pyramidal", "donors": {"alcohol O of C₆H₅O₇": 1, "carboxyl O (like atom 4) of C₆H₅O₇": 1, "carboxyl O (like atom 2) of C₆H₅O₇": 1}, "the_ligands'_movable_protons_are_on": {"carboxyl O (like atom 4)": 1}, "free_energy_above_it_with_no_outer_waters_kJ_per_mol": {"ωB97M-V": -9.7, "PBE0-D3(BJ)": -10.7, "r²SCAN-D4": -7.8, "LC-ωPBE-D3(BJ)": -13.3}}], "B3LYP-D4_harmonic_wavenumbers_cm⁻¹": "44 58 68 74 84 98 120 125 164 168 178 217 231 249 279 323 325 333 414 425 448 495 539 551 574 616 677 714 741 826 843 896 905 942 947 1062 1074 1098 1157 1199 1264 1292 1318 1335 1364 1378 1398 1403 1551 1581 1599 1653 1738 2536 3054 3058 3118 3161 3733 3823", "B3LYP-D4_atoms_Å": "Sn 0.000 0.000 0.000; O 1.046 -0.522 -1.780; C 0.911 0.476 -2.782; C 1.952 1.590 -2.567; C 1.938 2.336 -1.232; O 1.261 1.877 -0.236; O 2.622 3.372 -1.148; C 1.139 -0.180 -4.161; C 0.294 -1.415 -4.408; O -0.156 -1.715 -5.504; O 0.100 -2.194 -3.352; C -0.517 1.110 -2.728; O -1.157 0.968 -1.616; O -0.960 1.729 -3.701; H 2.951 1.130 -2.653; H 1.879 2.336 -3.371; H 2.191 -0.508 -4.209; H 0.974 0.537 -4.973; O -1.733 -1.958 -0.902; H -1.513 -2.152 -1.830; H -1.558 -2.789 -0.433; H 0.508 -1.697 -2.541", "its_clusters_with_outer_waters": [{"hydrogen_bonds_given_to_the_outer_waters": 2, "hydrogen_bonds_taken_from_them": 8, "ωB97M-V_charge_on_them_e": -0.33, "B3LYP-D4_bonds_to_the_centre_Å": {"alcohol O of C₆H₅O₇": [2.141], "carboxyl O (like atom 2) of C₆H₅O₇": [2.198], "carboxyl O (like atom 4) of C₆H₅O₇": [2.437], "H₂O": [2.462]}, "ωB97M-V_chemical_potential_less_that_with_no_outer_waters_kJ_per_mol": -2.6}], "the_first_cluster's_B3LYP-D4_atoms_Å": "Sn 0.000 0.000 0.000; O 1.380 0.024 -1.637; C 1.141 1.082 -2.554; C 1.942 2.329 -2.143; C 1.699 2.872 -0.739; O 0.923 2.255 0.063; O 2.300 3.930 -0.430; C 1.591 0.637 -3.969; C 1.170 -0.760 -4.367; O 0.854 -1.066 -5.519; O 1.206 -1.674 -3.428; C -0.374 1.452 -2.578; O -1.100 0.995 -1.622; O -0.812 2.173 -3.486; H 3.015 2.087 -2.210; H 1.763 3.146 -2.857; H 2.694 0.624 -3.982; H 1.255 1.350 -4.729; O -0.973 -1.940 -1.162; H -1.425 -1.681 -2.010; H -1.711 -2.274 -0.586; H 1.336 -1.176 -2.533; O -0.514 -4.425 -2.625; H -0.554 -4.062 -3.536; H -0.568 -3.633 -2.052; O 3.904 -0.206 -0.591; H 3.010 -0.120 -1.001; H 4.142 -1.136 -0.716; O 3.929 5.244 -2.200; H 4.200 6.045 -1.729; H 3.340 4.767 -1.566; O -2.992 -5.599 -2.572; H -2.073 -5.228 -2.542; H -3.061 -6.164 -1.787; O 0.008 3.114 2.497; H -0.895 3.429 2.344; H 0.330 2.827 1.607; O -2.351 -1.597 -3.476; H -1.894 -2.177 -4.126; H -2.526 -0.748 -3.955; O -2.779 0.738 -4.852; H -2.233 1.360 -4.326; H -2.238 0.595 -5.664; O -4.277 -3.158 -2.211; H -3.671 -2.561 -2.709; H -3.906 -4.058 -2.367; O -3.117 -2.852 0.235; H -3.545 -2.144 0.740; H -3.655 -2.943 -0.596; O -0.858 -3.247 -5.162; H -1.226 -3.641 -5.967; H -0.190 -2.587 -5.456; O -1.032 0.378 -6.986; H -1.325 -0.221 -7.689; H -0.305 -0.101 -6.531; O 2.003 5.100 2.065; H 2.145 4.709 1.171; H 1.281 4.541 2.418"}], "run_times": ["a search by a learned potential (OrbMol-v2, with a cheap continuum), with single points and forces by B3LYP-D4 in C-PCM water in PySCF, 2 runs (31 to 32 atoms): 1,037 to 1,080 s each on 16 vCPUs (AMD EPYC).", "relaxation of the likeliest forms by B3LYP-D4 in C-PCM water, in PySCF, 2 runs (28 to 29 atoms): 806 to 937 s each on 16 vCPUs (AMD EPYC).", "a search by a learned potential (OrbMol-v2, with a cheap continuum), with single points by B3LYP-D4 in C-PCM water in PySCF (3 atoms): 18 s on 8 vCPUs (AMD EPYC).", "relaxation of the likeliest forms by B3LYP-D4 in C-PCM water, in PySCF (3 atoms): 17 s on 4 vCPUs (AMD EPYC).", "vibrations by B3LYP-D4 in C-PCM water, in PySCF, 2 runs (2 to 3 atoms): 5 to 7 s each on 4 vCPUs (AMD EPYC).", "def2-TZVPD single points in PySCF, in four functionals in SMD water, and in ωB97M-V also in C-PCM and a vacuum, 4 runs (2 to 19 atoms): 5 to 1,014 s each on 4 vCPUs (AMD EPYC, Intel Xeon).", "def2-TZVPD single points in PySCF, in four functionals in SMD water, and in ωB97M-V also in C-PCM and a vacuum, 8 runs (22 to 29 atoms): 477 to 2,038 s each on 8 vCPUs (AMD EPYC, Intel Xeon).", "vibrations by B3LYP-D4 in C-PCM water, in PySCF, 3 runs (19 to 26 atoms): 379 to 1,759 s each on 16 vCPUs (AMD EPYC, Intel Xeon).", "vibrations by B3LYP-D4 in C-PCM water, in PySCF (29 atoms): 1,017 s on 32 vCPUs (Intel Xeon).", "a search of outer waters by a learned potential (OrbMol-v2, with a cheap continuum), 4 runs (55 to 62 atoms): 1,098 to 1,455 s each on 32 vCPUs (AMD EPYC).", "relaxation with outer waters by B3LYP-D4 in C-PCM water, in PySCF, 3 runs (58 to 62 atoms): 1,055 to 1,524 s each on 32 vCPUs (AMD EPYC).", "vibrations with outer waters by B3LYP-D4 in C-PCM water, in PySCF, 7 runs (58 to 62 atoms): 2,450 to 6,612 s each on 32 vCPUs (AMD EPYC, Intel Xeon).", "def2-TZVPD single points in PySCF, in three functionals in SMD water, 4 runs (55 to 62 atoms): 870 to 1,867 s each on 32 vCPUs (AMD EPYC, Intel Xeon).", "a search by a learned potential (OrbMol-v2, with a cheap continuum), with single points by B3LYP-D4 in C-PCM water in PySCF (28 atoms): 486 s on 16 vCPUs (AMD EPYC).", "relaxation of the likeliest forms by B3LYP-D4 in C-PCM water, in PySCF (22 atoms): 532 s on 8 vCPUs (AMD EPYC).", "a search for forms with more bound waters by a learned potential (OrbMol-v2, with a cheap continuum), with single points by B3LYP-D4 in C-PCM water in PySCF (25 atoms): 77 s on 8 vCPUs (Intel Xeon).", "relaxation with outer waters by B3LYP-D4 in C-PCM water, in PySCF (55 atoms): 2,149 s on 16 vCPUs (Intel Xeon).", "relaxation by B3LYP-D4 in C-PCM water, in PySCF (2 atoms): 17 s on 4 vCPUs (AMD EPYC)."]}